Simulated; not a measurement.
{"formula": "NaFePO4", "space_group": "Pnma", "property": "lattice thermal conductivity", "of": {"temperature_K": 300}, "method": {"name": "harmonic phonons by finite displacements in r²SCAN+U", "program": "Our DFT code for the forces and phonopy 4.13 for the interpolation, with our own scripts for the force constants and sums", "known_error": "In our tests of r²SCAN, 11 of 136 crystals with a measured structure had an imaginary mode, and in 7 crystals whose lowest mode was at 20i to 73i cm⁻¹, VASP's lay within 9 cm⁻¹ of it."}, "notes": ["Its magnetic state has less symmetry than its space group, as has any distortion that comes with it, which can split modes, and where it makes two kinds of one named point, the softer is listed.", "The remaining notes are on the crystal's structure and ground state.", "In our tests on oxides, the gap in r²SCAN with a U missed measured ones by 0.5 eV on average, and was about as often too wide as too narrow.", "r²SCAN+U can choose the wrong magnetic order, or give one to a crystal that really has none."], "caution": "The crystal's structure or ground state is in some doubt; see the notes after the results.", "structure": {"cell": {"a": 10.137, "b": 6.267, "c": 5.112}, "sites": [["Na", "4a", 0, 0, 0], ["Fe", "4c", 0.1584, 0.25, 0.4927], ["P", "4c", 0.3151, 0.25, 0.9861], ["O", "4c", 0.1675, 0.25, 0.8993], ["O", "4c", 0.3305, 0.25, 0.2861], ["O", "8d", 0.1171, 0.5499, 0.3741]], "relaxed_in": "r²SCAN+U (U = 2.5 eV on Fe)", "starting_structure": "a calculated one from the Materials Project"}, "values": {"conductivity_W_per_m_K": null}, "ground_state": {"method": "r²SCAN+U", "program": "our DFT code", "energy_above_hull_meV_per_atom": 45, "magnetic_order": "antiferromagnetic"}, "notes_on_the_results": {"notes": ["No conductivity was calculated, since the Boltzmann equation needs every phonon to be real.", "There are imaginary modes at 2 of the 8 wavevectors that were calculated. The lowest calculated mode is 26i cm⁻¹ at Γ. It has 41% of its kinetic energy on Fe, 40% on O and 19% on P, and moves the atoms mostly along b. So the crystal would distort at 0 K, unless zero-point motion prevents it. Heat can make such a structure stable, which harmonic phonons can't show.", "The remaining notes are on the crystal's structure and ground state.", "The crystal lies 45 meV per atom above another structure of this formula, a measured one (COD 4001804) in space group Pnma too but with its atoms arranged differently."]}, "run_times": {"this_property": ["Our DFT code, r²SCAN+U single point, 200 runs (spin-polarised): from 28 s (56 atoms, 32 k-points) to 2.4 min (112 atoms, 16 k-points) on 16 vCPUs, summing to 4.7 h.", "Our DFT code, PBEsol+U single point, 5 runs (56 atoms, spin-polarised): from 13 s (16 k-points) to 28 s (60 k-points) on 16 vCPUs (AMD EPYC), summing to 85 s.", "Our DFT code, PBEsol+U search for the lowest filling of the orbitals, 2 runs (56 atoms, 4 k-points, spin-polarised, light settings): 43 to 77 s each on 16 vCPUs (AMD EPYC).", "Our DFT code, PBEsol+U relaxation, 2 runs (56 atoms, 16 k-points, spin-polarised): 24 s (5 steps) and 50 s (11 steps) on 16 vCPUs (AMD EPYC).", "Our DFT code, PBEsol+U single point with band energies, 2 runs (56 atoms, 60 k-points, spin-polarised): 28 s (bands at 5 k-points) and 1.8 min (bands at 68 k-points) on 16 vCPUs.", "Our DFT code, PBEsol+U DFPT permittivity and Born charges with their ground state (56 atoms, 16 k-points, further k-points of its own for the field's response, spin-polarised): 2.0 min on 16 vCPUs (AMD EPYC).", "phonopy, phonon spectrum and thermal properties from given force constants (28 atoms): 24 s on 4 vCPUs (Intel Xeon).", "phonopy, phonon density of states from given force constants (28 atoms): 6 s on 4 vCPUs (Intel Xeon).", "Together these used 78 vCPU-hours."]}}